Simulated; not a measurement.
{"material": "amorphous Ge₂₇S₇₃", "nominal_atomic_percent": {"Ge": 27.0, "S": 73.0}, "how_its_cells_were_made": "A learned potential (a NEP) cooled 6 melts of about 100 atoms (starting temperature 1200 K) at 0.7 K/ps, under 0.3 GPa, and another, PET-MAD, annealed them. VASP, in r²SCAN+rVV10 without spin, then relaxed each glass's atoms and volume at 0 K. The melts were cooled under a load, which was chosen to bring six trial glasses near their measured densities. So fast a quench leaves more disorder than a real glass has, and the composition may really crystallise or unmix.", "cell": "Number 5 of 6. One cell's values scatter about the glass's.", "atoms_in_the_cell": {"Ge": 27, "S": 73}, "structure": {"method": "A learned potential's quench, last relaxed in r²SCAN+rVV10 by our DFT code.", "cubic_cell_side_angstrom": 14.308, "positions_angstrom": {"Ge": [[13.48, 3.96, 10.42], [10.65, 6.36, 6.5], [8.34, 0.47, 12.01], [11.47, 8.69, 4.33], [1.36, 11.42, 13.29], [2.41, 2.7, 10.6], [14.16, 12.93, 1.77], [0.07, 13.55, 5.14], [8.03, 9.51, 12.87], [12.62, 1.29, 3.18], [10.07, 8.31, 1.03], [4.73, 7.06, 5.85], [7.67, 7.97, 7.44], [0.88, 11.62, 9.86], [3.89, 2.72, 7.37], [3.24, 13.56, 11.33], [9.76, 14.18, 9.5], [2.57, 12.14, 3.53], [6.46, 8.59, 10.74], [7.58, 3.0, 14.25], [4.71, 10.6, 12.87], [8.46, 5.83, 1.41], [10.8, 3.35, 8.39], [9.91, 2.92, 2.36], [12.45, 12.33, 8.24], [1.39, 5.49, 12.31], [3.89, 9.61, 3.85]], "S": [[6.19, 7.32, 8.97], [4.74, 11.65, 3.44], [7.52, 7.42, 12.31], [1.41, 4.28, 5.66], [3.27, 3.61, 5.33], [11.58, 3.8, 11.6], [5.12, 12.62, 12.02], [9.8, 2.92, 0.14], [11.72, 9.28, 2.2], [1.75, 10.07, 3.42], [8.08, 7.97, 1.97], [13.36, 12.82, 10.21], [9.24, 11.24, 4.55], [0.74, 10.46, 7.94], [1.99, 13.53, 1.91], [6.95, 6.71, 5.77], [10.03, 9.86, 13.72], [8.11, 13.59, 13.89], [7.6, 10.09, 5.02], [0.19, 1.33, 4.33], [4.86, 0.71, 7.11], [0.3, 4.3, 13.91], [9.42, 0.85, 3.09], [13.85, 11.3, 0.27], [14.22, 5.91, 0.87], [13.14, 14.01, 6.9], [4.36, 9.11, 11.25], [3.46, 6.14, 7.52], [4.05, 6.35, 3.82], [10.87, 10.5, 5.54], [9.99, 7.06, 4.52], [0.13, 5.97, 10.52], [6.81, 1.42, 6.95], [7.37, 10.18, 7.06], [13.02, 3.53, 8.29], [4.14, 9.19, 6.01], [2.18, 13.02, 5.55], [1.77, 6.72, 0.99], [1.51, 13.56, 12.73], [6.67, 1.61, 1.45], [1.68, 6.23, 6.63], [2.01, 7.39, 13.34], [2.68, 12.81, 9.32], [1.08, 10.13, 11.5], [12.88, 0.33, 1.16], [13.41, 12.11, 3.71], [7.79, 10.39, 10.81], [10.25, 12.23, 8.54], [5.53, 3.99, 8.28], [3.25, 4.57, 11.48], [4.81, 7.93, 2.7], [12.84, 6.86, 6.76], [10.43, 6.2, 0.4], [6.91, 2.5, 8.68], [13.38, 7.72, 4.95], [3.09, 10.57, 0.09], [10.18, 4.45, 10.23], [3.99, 1.33, 11.34], [6.29, 14.3, 0.23], [8.49, 4.43, 3.17], [7.24, 2.41, 12.14], [10.19, 1.27, 7.82], [6.79, 5.06, 0.16], [13.0, 10.21, 7.82], [0.35, 2.31, 11.4], [6.44, 10.3, 14.25], [9.75, 7.58, 8.15], [10.95, 0.5, 4.44], [7.63, 13.93, 10.06], [10.54, 0.43, 11.51], [1.95, 2.56, 8.43], [9.94, 4.25, 6.54], [12.03, 3.41, 2.8]]}}, "density": {"method": "The volume that VASP's r²SCAN+rVV10 gave after the learned potential's quench.", "known_error": "It was about 4% under the measured density in 32 chalcogenide glasses and films.", "g_per_cm3": 2.44}, "thermal_conductivity": {"method": "Calculated by the harmonic theory of Allen and Feldman, in r²SCAN+rVV10 without spin, by our plane-wave PAW DFT code. That relaxed the cell's atoms again at its volume, to 0.003 eV/Å, and found its force constants by perturbation theory, at 300 eV and Γ. They were interpolated to 4×4×4 wavevectors, with the long-ranged forces of the Born charges. A mode's diffusivity sums its couplings to the others by the heat flux, and we gave that sum's delta function a Gaussian's standard deviation of 0.64 meV, which is four spacings of the lower half of the modes. The modes have Bose–Einstein statistics, and the structure is frozen at every temperature. Anharmonicity, the long free paths of sound waves, any electrons' heat and a film's interfaces are left out.", "known_error": "It usually reads low, and it failed its check on changes. For about 35 chalcogenide glasses and films at room temperature, it gave a median of about 0.75 of the measured value, and 0.6 to 1.15 for eight in ten. Most bulk selenides read about 0.7, as did Ge₂Sb₂Te₅, the best-measured film, while one laboratory's films and two Te-rich glasses mostly read high. It followed the changes among bulk Ge–Ga–Se glasses, but among like tellurides it did worse than assuming none. Other temperatures are unchecked, and many such glasses soften or crystallise below 600 K.", "cautions": ["Some of these results are doubtful; see the notes after them."], "at_300_k_w_per_m_k": 0.165, "along_x_y_and_z_at_300_k_w_per_m_k": [0.165, 0.157, 0.173], "by_temperature_w_per_m_k": {"100 K": 0.131, "150 K": 0.147, "200 K": 0.156, "250 K": 0.161, "300 K": 0.165, "400 K": 0.169, "500 K": 0.171, "600 K": 0.172}, "notes_on_the_results": {"cautions": ["In this cell, some interpolated modes away from Γ are imaginary, and are left out."]}}, "dielectric_response": {"method": "Perturbation theory in r²SCAN+rVV10 by our DFT code, on one shifted k-point, with the ions' part from the harmonic modes at Γ. One soft mode can dominate that part in a cell.", "known_error": "These weren't checked against measurements, and defect levels in a quenched cell's gap can inflate them. In 99 chalcogenide cells the electronic constant was a median 6% above that of a method in VASP, and the static one 9%.", "electronic_dielectric_constant": 4.07, "static_dielectric_constant": 5.24, "mean_born_charges_e": {"Ge": 2.4, "S": -0.89}}, "run_times": ["r²SCAN+rVV10 relaxation, perturbation theory with a field and Allen–Feldman sums in our DFT code (100 atoms): 579 s on 16 vCPUs (AMD EPYC)."]}